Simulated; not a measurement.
{"series": "Hf0.5Zr0.5O2 with 1 Ba on cation sites and 1 anion vacancy, in a cell of 32 formula units, as a (111) film", "what_changes": "the strain", "about": "These values are gathered from the members' own records, and the series may have further members that aren't given here. A pair of members is compared in the methods that have both. The methods disagree on it if two put it in opposite orders, each by more than any stated margin, and it's otherwise too close to tell if one is within that margin. Signs are counted likewise. A percentage is null where the mean size is within the margin. Agreement between methods doesn't show that they're right.", "quantities": [{"quantity": "the monoclinic (P2₁/c) phase's energy over that of the polar phase in the film's named orientation, in meV per formula unit"}, {"quantity": "the tetragonal (P4₂/nmc) phase's energy over that of the polar phase in the film's named orientation, in meV per formula unit"}, {"quantity": "the best-oriented polar phase's energy over that of the polar phase in the film's named orientation, in meV per formula unit"}, {"quantity": "the polar phase's gap, in eV", "methods_and_checks": ["DFT, from structures that the learned potential PET-MAD proposed. Each semilocal functional has its own relaxations, and any other method is a single point on those of r²SCAN+rVV10. A film is a bulk cell, strained from its own composition's stress-free polar phase. The gap counts a defect's level. The nearest checks against measurements follow. The HSE06 gap, against a film of Hf0.5Zr0.5O2: 6% too high on 1 value (mark 10%). This met our marks."], "agreement": {"margin": 0.03, "all methods": {"on_each_pair's_order": {"agree": 0, "disagree": 0, "too_close_to_tell": 21}}, "r²SCAN against r²SCAN+rVV10": {"on_each_pair's_order": {"agree": 6, "disagree": 0, "too_close_to_tell": 15}, "mean_difference": 0.0129, "mean_absolute_difference_as_percent_of_the_mean_size": 0.3}, "PBEsol against r²SCAN+rVV10": {"on_each_pair's_order": {"agree": 0, "disagree": 0, "too_close_to_tell": 21}, "mean_difference": -0.526, "mean_absolute_difference_as_percent_of_the_mean_size": 12.2}, "LDA against r²SCAN+rVV10": {"on_each_pair's_order": {"agree": 2, "disagree": 0, "too_close_to_tell": 19}, "mean_difference": -0.529, "mean_absolute_difference_as_percent_of_the_mean_size": 12.3}, "HSE06 against r²SCAN+rVV10": {"on_each_pair's_order": {"agree": 7, "disagree": 0, "too_close_to_tell": 14}, "mean_difference": 1.08, "mean_absolute_difference_as_percent_of_the_mean_size": 25.2}}}, {"quantity": "the barrier to uniform reversal across the cation planes, in meV per formula unit"}, {"quantity": "the barrier on the lowest free path found, in meV per formula unit"}, {"quantity": "the polarisation that reverses across the cation planes, in μC/cm²", "methods_and_checks": ["DFT, from structures that the learned potential PET-MAD proposed. Each semilocal functional has its own relaxations, and any other method is a single point on those of r²SCAN+rVV10. A film is a bulk cell, strained from its own composition's stress-free polar phase. The nearest checks against measurements follow, for r²SCAN+rVV10. The polarisation by the tetragonal route, against spontaneous ones inferred from Y-doped HfO2 films: 12% off on 3 values (mark 20%). This met our marks. That polarisation, against √3 times the remanent one of (111) HfO2 films with Ce, Y or Zr: 2.1 times as large on 5 values (mark 20%); the changes are 46% off; 2 of 2 go the right way. This missed our marks. A remanent value counts only the part of a film that is polar and switches."], "agreement": {"margin": 0.3, "all methods": {"on_each_pair's_order": {"agree": 21, "disagree": 0}}, "PBEsol against r²SCAN+rVV10": {"on_each_pair's_order": {"agree": 21, "disagree": 0}, "mean_difference": 0.229, "mean_absolute_difference_as_percent_of_the_mean_size": 0.4}, "LDA against r²SCAN+rVV10": {"on_each_pair's_order": {"agree": 21, "disagree": 0}, "mean_difference": -0.457, "mean_absolute_difference_as_percent_of_the_mean_size": 0.7}, "r²SCAN against r²SCAN+rVV10": {"on_each_pair's_order": {"agree": 15, "disagree": 0}, "mean_difference": 1.77, "mean_absolute_difference_as_percent_of_the_mean_size": 2.8}}}]}